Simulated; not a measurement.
{"formula": "LaBeGe2", "space_group": "Cmcm", "property": "electric field gradients and quadrupole couplings", "method": {"name": "r²SCAN", "program": "dft", "known_error": "In our tests on 74 crystals, 83 quadrupole couplings of various elements lay typically 10% from the measured ones, and within 25% four times in five, though small ones can be far off."}, "notes": ["The gradients are for atoms at rest. Vzz is the tensor's principal value of largest size. A coupling is the size of eQVzz/h, for the isotope's tabulated quadrupole moment Q (Stone, IAEA, INDC(NDS)-0833, 2021). A site's number counts its element's sites in the structure's order."], "caution": "Some of these results are doubtful; see the notes after them.", "structure": {"cell": {"a": 4.417, "b": 16.361, "c": 4.3}, "sites": [["La", "4c", 0, 0.1066, 0.25], ["Be", "4c", 0, 0.3187, 0.25], ["Ge", "4c", 0, 0.4598, 0.25], ["Ge", "4c", 0, 0.7503, 0.25]], "relaxed_in": "r²SCAN", "starting_structure": "a guess, made by putting other elements into another crystal's structure, and relaxing or resizing it with learned potentials"}, "values": {"sites": {"La": {"Vzz_1e21_V_per_m2": 0.72, "asymmetry": 0.26, "Vzz_axis": "along a", "isotope": "139La", "quadrupole_coupling_size_MHz": 3.6, "highest_NQR_line_MHz": 0.766}, "Be": {"Vzz_1e21_V_per_m2": -0.05, "asymmetry": 0.95, "isotope": "9Be", "quadrupole_coupling_size_MHz": 0.062, "highest_NQR_line_MHz": 0.035}, "Ge1": {"Vzz_1e21_V_per_m2": 12.4, "asymmetry": 0.35, "isotope": "73Ge", "quadrupole_coupling_size_MHz": 58.9, "highest_NQR_line_MHz": 9.71}, "Ge2": {"Vzz_1e21_V_per_m2": -12.5, "asymmetry": 0.2, "isotope": "73Ge", "quadrupole_coupling_size_MHz": 59.1, "highest_NQR_line_MHz": 9.83}}}, "ground_state": {"method": "r²SCAN", "program": "dft", "energy_above_hull_meV_per_atom": 18, "magnetic_order": "none"}, "notes_on_the_results": {"notes": ["At Be, Ge1 and Ge2, a coarser mesh of k-points may change the gradient by up to a quarter, or by 0.04 × 10²¹ V/m² where it is small.", "Where the asymmetry is near 1, Vzz's sign and axis say little."]}, "run_times": {"this_property": ["r²SCAN single point with electric field gradients, 2 runs (8 atoms): 18 s (1,200 k-points) and 20 s (2,688 k-points) on 16 vCPUs (Intel Xeon)."]}}